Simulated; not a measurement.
{"layers_of": "Ni", "formula": "Ni", "series": "Only the coverage changes.", "face": "NiAl(110)", "about": "Part of a network of reactions for the thermal atomic layer deposition of NiAl on itself. The slab was cut from the crystal at rev-vdW-DF2's lattice (a = 2.881 Å), and is 6.2 Å thick, with its lowest 50% of atoms held and Al and Ni outermost. In rev-vdW-DF2 it had the lowest surface energy of 8 endings of 5 low-index faces that aren't polar, each in its smallest cell, at chemical potentials midway between those of the film's equilibria with its two neighbouring solids. In rev-vdW-DF2's tests of this slab with Cl, CO and an adatom, a finer k-mesh than the energies' moved an energy of adsorption by up to 0.02 eV (1.2%), a wider cell (where the site was the same) by 0.01 eV (1.1%), and more held layers by 0.04 eV (2.9%), where the percentages are of those energies' mean size.", "method": "Plane-wave PAW DFT in our DFT code. rev-vdW-DF2 made the structures and vibrations, from starts that learned potentials proposed, and r²SCAN+rVV10, optB88-vdW and RPBE are single points on those structures. optB88-vdW is close kin to rev-vdW-DF2, so their agreement shows little. RPBE has no dispersion, so it binds large fragments too weakly, to the slab and to each other. A star marks what is adsorbed. Energies are electronic, with no zero-point energy unless they say so. PET-MAD ran with D3 dispersion. The slab is Al32Ni32, with its lowest 32 atoms held, in a cell of 0.94 nm² by 22.5 Å, with a dipole correction. Its k-mesh is 2×2 shifted for structures and 3×3 for energies, which are extrapolated from a Gaussian smearing of 0.2 eV. Each energy had a search for lower electronic states. rev-vdW-DF2's also tested for a magnet, and the other methods have spin only where it found one. But r²SCAN+rVV10, which favours magnets, was tried with spin on this layer in any case. Each layer is the lowest that was found with every copy whole and touching the slab, and with no atom of the slab over about 1.8 Å from its site. It has to repeat with the cell, so an order that doesn't fit is missed. Copies may not come within bonding distance, of about 1.25 single bonds, except by metal, Si or B atoms, or as bare P. Nothing here tests a layer against breaking up, or against a compound of the film.", "known_errors": ["Against 9 binding energies of H, O and small molecules on Ru, Rh and Ir, derived from measurements, the mean absolute error was 0.33 eV (29% of the mean size) in rev-vdW-DF2, 0.49 (43%) in r²SCAN+rVV10, 0.33 (29%) in optB88-vdW and 0.29 (25%) in RPBE. In rev-vdW-DF2, all of them were too strong. RPBE's error is mostly that of NH₃ and two alkanes, which it binds too weakly or not at all. In rev-vdW-DF2, 7 differences between them of over 0.2 eV (0.61 on average) were 25% off, and 100% had the right sign. So rev-vdW-DF2 missed our pass mark (0.2 eV and 25%, with differences under 50% off and 85% right in sign). Trends between faces are barely tested. No measured case had a halogen, a precursor or a large ligand, or was on Mo or a compound.", "Against the 7 densest layers seen in vacuum on Ru and Rh, the mean absolute error was 0.10 of a layer (17% of the mean size) in rev-vdW-DF2, 0.14 (23%) in r²SCAN+rVV10, 0.10 (17%) in optB88-vdW and 0.08 (14%) in RPBE. Ours end where one more molecule binds by under 30 kT, partly at assumed temperatures, and Cl's and Br's were 56% and 31% too dense in rev-vdW-DF2, though slow sticking may limit the measured ones. Against 2 measured falls of binding with coverage on Ru, the mean absolute error was 0.18 eV (41% of the mean size) in rev-vdW-DF2, 0.15 (34%) in r²SCAN+rVV10, 0.18 (40%) in optB88-vdW and 0.07 (16%) in RPBE. So rev-vdW-DF2 met our pass mark (20% in the layers, and 0.2 eV and 50% in the falls). No measured case was of a large ligand, or on Mo or a compound.", "For 42 random fragments and faces, a search twice as long from another seed differed by 0.010 eV a copy on average over 216 counts (4% of their mean change with coverage), and 0.24 at worst, where no atom of the slab had moved by over 0.8 Å. Where one had, it was 0.037 eV a copy on average over 69 counts (11% of their mean change with coverage), and 0.23 at worst.", "In 54 random cases with no spin in the narrower cells, VASP's r²SCAN+rVV10 gave the changes in a copy's mean energy with coverage within 0.011 eV of this program's on average (2.4% of their mean size), and 0.05 eV at worst."], "search": "At each count the learned potential PET-MAD began 64 to 80 relaxations, of ordered and random arrangements and of changes to the lowest. Another learned potential also ranked the lowest, with short anneals. DFT relaxed up to 4 of each count, and a lower one may exist.", "reaction": "Ni(solid) → Ni*", "how_to_read": "A further copy's energy is the mean for those added since the row before. Structures have z from the clean slab's highest atom. Only the last listed copy vibrates, with everything else still, and it needn't be a typical one.", "clean_face_in_rev-vdW-DF2": {"sides_Å": [[9.98, 0.0], [-3.33, 9.41]], "repeats_of_its_smallest_cell": 8, "work_function_eV": 4.89, "highest_atoms_Å": "Al 5.82 4.70 -2.10; Al 0.83 4.70 -2.10; Al 4.16 2.35 -2.10; Al 7.48 0.00 -2.10; Al 9.15 2.35 -2.10; Al 2.49 0.00 -2.10; Al 2.49 7.06 -2.10; Al 7.48 7.06 -2.10; Ni 4.99 7.06 -2.13; Ni 0.00 7.06 -2.13; Ni 3.33 4.70 -2.13; Ni 6.65 2.35 -2.13; Ni 8.32 4.70 -2.13; Ni 1.66 2.35 -2.13; Ni 4.99 0.00 -2.13; Ni 9.98 0.00 -2.13; Al 4.16 5.88 0.00; Al -0.83 5.88 0.00; Al 2.49 3.53 0.00; Al 5.82 1.18 0.00; Al 7.48 3.53 0.00; Al 0.83 1.18 0.00; Al 0.83 8.23 0.00; Al 5.82 8.23 0.00; Ni 6.65 5.88 -0.18; Ni 1.66 5.88 -0.18; Ni 4.99 3.53 -0.18; Ni 8.32 1.18 -0.18; Ni 0.00 3.53 -0.18; Ni 3.33 1.18 -0.18; Ni 3.33 8.23 -0.18; Ni -1.66 8.23 -0.18"}, "layers": [{"copies": 1, "per_nm²": 1.1, "each_further_copy_eV": {"rev-vdW-DF2": 0.96, "r²SCAN+rVV10": 1.18, "optB88-vdW": 0.92, "RPBE": 0.87, "range": "0.31 eV, 32% of their mean size (0.26 eV without RPBE)", "signs": "agree"}, "in_rev-vdW-DF2": {"copies_by_their_bonds": {"Ni to 2 Al and 2 Ni": 1}, "bonds_to_the_slab_Å": {"Ni–Al": "2.43", "Ni–Ni": "2.30"}, "mean_bader_charge_e": -0.66, "work_function_eV": 4.69, "largest_move_of_a_slab_atom_Å": 0.25, "the_last_copy's_wavenumbers_cm-1": "115 150 191", "structure_Å": "Ni 5.82 4.70 1.41"}}, {"copies": 4, "per_nm²": 4.3, "each_further_copy_eV": {"rev-vdW-DF2": 0.56, "r²SCAN+rVV10": 0.71, "optB88-vdW": 0.52, "RPBE": 0.46, "range": "0.25 eV, 44% of their mean size (0.19 eV without RPBE)", "signs": "agree"}, "mean_of_all_copies_eV": {"rev-vdW-DF2": 0.66, "r²SCAN+rVV10": 0.82, "optB88-vdW": 0.62, "RPBE": 0.56}, "in_rev-vdW-DF2": {"copies_by_their_bonds": {"Ni to 2 Al and 2 Ni": 4}, "bonds_to_the_slab_Å": {"Ni–Al": "2.28 to 2.48", "Ni–Ni": "2.33 to 2.59"}, "to_the_nearest_other_copy_Å": "2.50", "contacts_of_bonding_length_between_copies": {"Ni–Ni": 4}, "mean_bader_charge_e": -0.6, "work_function_eV": 4.71, "largest_move_of_a_slab_atom_Å": 0.3, "the_last_copy's_wavenumbers_cm-1": "113 188 190", "structure_Å": "Ni 9.98 0.00 1.59; Ni 7.48 0.00 1.51; Ni 2.50 0.00 1.51; Ni 1.66 9.41 1.59"}}, {"copies": 8, "per_nm²": 8.5, "each_further_copy_eV": {"rev-vdW-DF2": 0.22, "r²SCAN+rVV10": 0.29, "optB88-vdW": 0.21, "RPBE": 0.14, "range": "0.15 eV, 70% of their mean size (0.08 eV without RPBE)", "signs": "agree"}, "mean_of_all_copies_eV": {"rev-vdW-DF2": 0.44, "r²SCAN+rVV10": 0.56, "optB88-vdW": 0.42, "RPBE": 0.35}, "in_rev-vdW-DF2": {"copies_by_their_bonds": {"Ni to 2 Al and 2 Ni": 4, "Ni to 1 Al and 2 Ni": 2, "Ni to 2 Al and 1 Ni": 2}, "bonds_to_the_slab_Å": {"Ni–Al": "2.29 to 2.63", "Ni–Ni": "2.36 to 2.75"}, "to_the_nearest_other_copy_Å": "2.42 to 2.44", "contacts_of_bonding_length_between_copies": {"Ni–Ni": 16}, "mean_bader_charge_e": -0.43, "work_function_eV": 4.86, "moment_of_the_cell_μB": 1.45, "largest_move_of_a_slab_atom_Å": 0.26, "the_last_copy_is_bonded": "Ni to 2 Al and 1 Ni", "the_last_copy's_wavenumbers_cm-1": "160 167 188", "structure_Å": "Ni 2.89 7.05 1.76; Ni 1.71 9.16 1.68; Ni 6.70 9.16 1.68; Ni -2.10 7.05 1.76; Ni 0.41 7.01 1.78; Ni -0.78 9.14 1.65; Ni 7.53 -0.27 1.65; Ni 5.40 7.01 1.78"}}, {"copies": 10, "per_nm²": 10.7, "each_further_copy_eV": {"rev-vdW-DF2": 0.28, "r²SCAN+rVV10": 0.44, "optB88-vdW": 0.26, "RPBE": 0.21, "range": "0.23 eV, 77% of their mean size (0.18 eV without RPBE)", "signs": "agree"}, "mean_of_all_copies_eV": {"rev-vdW-DF2": 0.41, "r²SCAN+rVV10": 0.53, "optB88-vdW": 0.39, "RPBE": 0.32}, "in_rev-vdW-DF2": {"copies_by_their_bonds": {"Ni to 2 Al and 1 Ni": 5, "Ni to 2 Al and 2 Ni": 3, "Ni to 1 Al and 2 Ni": 2}, "bonds_to_the_slab_Å": {"Ni–Al": "2.28 to 2.78", "Ni–Ni": "2.31 to 2.64"}, "to_the_nearest_other_copy_Å": "2.38 to 2.53", "contacts_of_bonding_length_between_copies": {"Ni–Ni": 21}, "mean_bader_charge_e": -0.43, "work_function_eV": 4.86, "largest_move_of_a_slab_atom_Å": 0.2, "the_last_copy_is_bonded": "Ni to 1 Al and 2 Ni", "the_last_copy's_wavenumbers_cm-1": "144 181 182", "structure_Å": "Ni 7.59 6.67 1.70; Ni 2.63 6.84 1.72; Ni -1.23 4.50 1.78; Ni 3.78 4.65 1.79; Ni 6.27 4.57 1.76; Ni 4.16 9.13 1.67; Ni 5.12 6.76 1.76; Ni 7.30 2.25 1.75; Ni 0.08 6.74 1.72; Ni 1.30 4.70 1.77"}}, {"copies": 12, "per_nm²": 12.8, "each_further_copy_eV": {"rev-vdW-DF2": -0.09, "r²SCAN+rVV10": -0.01, "optB88-vdW": -0.08, "RPBE": -0.11, "range": "0.10 eV, of values near zero (0.08 eV without RPBE)", "signs": "too near zero to tell"}, "mean_of_all_copies_eV": {"rev-vdW-DF2": 0.32, "r²SCAN+rVV10": 0.44, "optB88-vdW": 0.31, "RPBE": 0.25}, "in_rev-vdW-DF2": {"copies_by_their_bonds": {"Ni to 2 Al and 1 Ni": 6, "Ni to 1 Al and 2 Ni": 4, "Ni to 2 Al and 2 Ni": 2}, "bonds_to_the_slab_Å": {"Ni–Al": "2.27 to 2.68", "Ni–Ni": "2.34 to 2.61"}, "to_the_nearest_other_copy_Å": "2.40 to 2.45", "contacts_of_bonding_length_between_copies": {"Ni–Ni": 28}, "mean_bader_charge_e": -0.39, "work_function_eV": 4.93, "largest_move_of_a_slab_atom_Å": 0.26, "the_last_copy_is_bonded": "Ni to 1 Al and 2 Ni", "the_last_copy's_wavenumbers_cm-1": "167 180 197", "structure_Å": "Ni -1.50 9.37 1.81; Ni 3.49 9.37 1.81; Ni 4.65 7.26 1.80; Ni -0.34 7.26 1.80; Ni 5.77 5.11 1.70; Ni 2.15 7.27 1.79; Ni -1.73 5.11 1.72; Ni 4.32 0.03 1.84; Ni 3.26 5.11 1.72; Ni 0.78 5.11 1.70; Ni 9.31 0.03 1.84; Ni 7.14 7.27 1.79"}}, {"copies": 14, "per_nm²": 14.9, "each_further_copy_eV": {"rev-vdW-DF2": -0.1, "r²SCAN+rVV10": -0.05, "optB88-vdW": -0.1, "RPBE": -0.18, "range": "0.13 eV, 121% of their mean size (0.05 eV without RPBE)", "signs": "agree"}, "mean_of_all_copies_eV": {"rev-vdW-DF2": 0.26, "r²SCAN+rVV10": 0.37, "optB88-vdW": 0.25, "RPBE": 0.19}, "in_rev-vdW-DF2": {"copies_by_their_bonds": {"Ni to 2 Al and 1 Ni": 7, "Ni to 1 Al and 2 Ni": 4, "Ni to 2 Al and 2 Ni": 3}, "bonds_to_the_slab_Å": {"Ni–Al": "2.27 to 2.88", "Ni–Ni": "2.35 to 2.71"}, "to_the_nearest_other_copy_Å": "2.39 to 2.48", "contacts_of_bonding_length_between_copies": {"Ni–Ni": 33}, "mean_bader_charge_e": -0.38, "work_function_eV": 5.03, "largest_move_of_a_slab_atom_Å": 0.27, "the_last_copy_is_bonded": "Ni to 2 Al and 1 Ni", "the_last_copy's_wavenumbers_cm-1": "141 153 179", "structure_Å": "Ni 3.03 7.09 1.82; Ni -0.54 9.12 1.82; Ni -2.02 6.81 1.84; Ni 9.23 1.96 1.75; Ni 4.45 9.26 1.79; Ni 6.32 4.71 1.80; Ni 4.22 2.00 1.75; Ni 5.51 7.02 1.85; Ni 1.95 9.22 1.82; Ni 0.52 6.90 1.84; Ni 1.74 1.90 1.76; Ni 6.96 9.13 1.82; Ni 8.72 4.39 1.85; Ni 6.76 2.20 1.77"}}, {"copies": 16, "per_nm²": 17.0, "each_further_copy_eV": {"rev-vdW-DF2": -0.47, "r²SCAN+rVV10": -0.4, "optB88-vdW": -0.45, "RPBE": -0.52, "range": "0.12 eV, 26% of their mean size (0.07 eV without RPBE)", "signs": "agree"}, "mean_of_all_copies_eV": {"rev-vdW-DF2": 0.17, "r²SCAN+rVV10": 0.28, "optB88-vdW": 0.16, "RPBE": 0.1}, "in_rev-vdW-DF2": {"copies_by_their_bonds": {"Ni to 2 Al and 1 Ni": 8, "Ni to 1 Al and 2 Ni": 6, "Ni to 2 Al and 2 Ni": 2}, "bonds_to_the_slab_Å": {"Ni–Al": "2.32 to 2.72", "Ni–Ni": "2.39 to 2.68"}, "to_the_nearest_other_copy_Å": "2.47 to 2.49", "contacts_of_bonding_length_between_copies": {"Ni–Ni": 40}, "mean_bader_charge_e": -0.36, "work_function_eV": 5.16, "largest_move_of_a_slab_atom_Å": 0.26, "the_last_copy_is_bonded": "Ni to 2 Al and 1 Ni", "the_last_copy's_wavenumbers_cm-1": "141 164 185", "structure_Å": "Ni 2.41 7.37 1.78; Ni -1.12 9.64 1.83; Ni -2.58 7.37 1.78; Ni 8.75 2.58 1.84; Ni 3.87 9.64 1.83; Ni 5.15 4.78 1.89; Ni 3.76 2.58 1.84; Ni 0.16 4.78 1.89; Ni 4.89 7.33 1.81; Ni 1.36 9.66 1.84; Ni -0.10 7.33 1.81; Ni 1.26 2.57 1.86; Ni 6.35 9.66 1.84; Ni 7.65 4.84 1.91; Ni 6.25 2.57 1.86; Ni 2.66 4.84 1.91"}}, {"copies": 18, "per_nm²": 19.2, "each_further_copy_eV": {"rev-vdW-DF2": 0.72, "r²SCAN+rVV10": 0.63, "optB88-vdW": 0.72, "RPBE": 0.88, "range": "0.25 eV, 34% of their mean size (0.09 eV without RPBE)", "signs": "agree"}, "mean_of_all_copies_eV": {"rev-vdW-DF2": 0.23, "r²SCAN+rVV10": 0.31, "optB88-vdW": 0.22, "RPBE": 0.19}, "in_rev-vdW-DF2": {"copies_by_their_bonds": {"Ni to 2 Al and 1 Ni": 9, "Ni to 1 Al and 2 Ni": 3, "Ni to 1 Al and 1 Ni": 3, "Ni to 2 Al and 2 Ni": 2, "no bond to the slab": 1}, "bonds_to_the_slab_Å": {"Ni–Al": "2.33 to 2.91", "Ni–Ni": "2.33 to 2.77"}, "to_the_nearest_other_copy_Å": "2.19 to 2.58", "contacts_of_bonding_length_between_copies": {"Ni–Ni": 50}, "mean_bader_charge_e": -0.32, "work_function_eV": 5.13, "moment_of_the_cell_μB": 3.14, "largest_move_of_a_slab_atom_Å": 0.34, "the_last_copy_is_bonded": "Ni to 1 Al and 2 Ni", "the_last_copy's_wavenumbers_cm-1": "164 169 194", "structure_Å": "Ni 6.31 2.77 1.87; Ni -1.19 2.84 1.86; Ni -2.33 5.09 1.92; Ni 7.42 0.81 1.85; Ni 4.93 4.52 2.04; Ni -0.29 7.36 1.85; Ni -3.51 10.00 1.92; Ni 5.65 6.64 2.13; Ni 1.26 2.58 1.84; Ni 3.82 2.36 1.80; Ni -2.51 7.85 1.93; Ni 2.58 4.54 1.96; Ni 4.91 -0.01 1.80; Ni 3.87 8.06 2.16; Ni 2.33 0.33 1.81; Ni 3.71 6.07 3.32; Ni 1.94 6.85 1.91; Ni 0.22 4.91 1.89"}}, {"copies": 21, "per_nm²": 22.4, "each_further_copy_eV": {"rev-vdW-DF2": 0.56, "r²SCAN+rVV10": 0.5, "optB88-vdW": 0.62, "RPBE": 0.84, "range": "0.34 eV, 54% of their mean size (0.12 eV without RPBE)", "signs": "agree"}, "mean_of_all_copies_eV": {"rev-vdW-DF2": 0.28, "r²SCAN+rVV10": 0.34, "optB88-vdW": 0.28, "RPBE": 0.28}, "in_rev-vdW-DF2": {"copies_by_their_bonds": {"Ni to 1 Al and 1 Ni": 8, "Ni to 2 Al and 1 Ni": 6, "Ni to 1 Al": 4, "Ni to 2 Al and 2 Ni": 2, "Ni to 1 Ni": 1}, "bonds_to_the_slab_Å": {"Ni–Al": "2.36 to 2.79", "Ni–Ni": "2.40 to 2.75"}, "to_the_nearest_other_copy_Å": "2.23 to 2.35", "contacts_of_bonding_length_between_copies": {"Ni–Ni": 63}, "mean_bader_charge_e": -0.27, "work_function_eV": 5.3, "moment_of_the_cell_μB": 1.29, "largest_move_of_a_slab_atom_Å": 0.31, "the_last_copy_is_bonded": "Ni to 2 Al and 2 Ni", "the_last_copy's_wavenumbers_cm-1": "122 231 315", "structure_Å": "Ni 6.46 2.48 1.72; Ni 0.41 2.11 1.94; Ni -1.41 5.63 2.66; Ni 8.32 1.18 2.54; Ni 6.56 4.76 1.80; Ni 0.65 6.60 2.14; Ni 6.25 0.24 1.94; Ni -3.14 9.28 1.72; Ni 6.74 7.00 1.80; Ni 2.45 2.90 2.66; Ni 4.53 3.85 2.18; Ni -1.20 7.91 2.18; Ni 2.68 5.16 2.14; Ni 4.35 1.63 1.80; Ni 4.80 8.32 1.94; Ni 2.30 0.72 1.80; Ni 4.74 6.13 2.66; Ni 0.87 8.86 2.66; Ni 2.73 7.39 2.01; Ni -1.47 3.44 1.94; Ni 0.60 4.37 2.01"}}], "denser_layers": "With 22 copies DFT's relaxations left no such layer: a copy rose out of contact with the slab (1 start). So the last row is where the search ended, and a real layer may saturate before or after it.", "unevenness": "In rev-vdW-DF2 these counts lie above patches of a thinner and a denser layer: 4 (1.95 eV a cell), 8 (2.13 eV a cell), 10 (2.35 eV a cell), 12 (1.82 eV a cell), 14 (1.28 eV a cell). Either the copies gather into islands, or the cell or the search missed a lower arrangement.", "whether_the_methods_agree_on_further_copies": {"margin_eV": 0.05, "on_each_member's_sign": {"agree": 7, "disagree": 0, "too_close_to_tell": 2}, "on_each_pair's_order": {"agree": 29, "disagree": 2, "too_close_to_tell": 5}}, "doubts": ["Some of these results are doubtful; see the notes after them."], "notes_on_the_results": {"doubts": ["The layer of 4 has a moment in r²SCAN+rVV10 that differs from rev-vdW-DF2's by over 2 μB, so that energy may include the slab's own magnetism.", "The layer of 8 has a moment in r²SCAN+rVV10 that differs from rev-vdW-DF2's by over 2 μB, so that energy may include the slab's own magnetism.", "The layer of 10 has a moment in r²SCAN+rVV10 that differs from rev-vdW-DF2's by over 2 μB, so that energy may include the slab's own magnetism.", "The layer of 10 had the program's warning on its electronic state: unconfirmed nonmagnetic state.", "The layer of 12 has a moment in r²SCAN+rVV10 that differs from rev-vdW-DF2's by over 2 μB, so that energy may include the slab's own magnetism.", "The layer of 14 has a moment in r²SCAN+rVV10 that differs from rev-vdW-DF2's by over 2 μB, so that energy may include the slab's own magnetism.", "The layer of 14 had the program's warning on its electronic state: unconfirmed nonmagnetic state.", "The layer of 16 has a moment in r²SCAN+rVV10 that differs from rev-vdW-DF2's by over 2 μB, so that energy may include the slab's own magnetism.", "The layer of 18 has a moment in r²SCAN+rVV10 that differs from rev-vdW-DF2's by over 2 μB, so that energy may include the slab's own magnetism.", "The layer of 21 has a moment in r²SCAN+rVV10 and RPBE that differs from rev-vdW-DF2's by over 2 μB, so that energy may include the slab's own magnetism.", "The layer of 21 had the program's warning on its electronic state: unconfirmed state."]}, "run_times": ["a search for a fragment's layers with the learned potential PET-MAD (86 atoms): 1,406 s on 16 vCPUs (AMD EPYC).", "anneals by molecular dynamics, and relaxations with a learned potential, and not DFT, 10 runs (65 to 86 atoms): 84 to 97 s each on one shared H100.", "relaxations with a learned potential, and not DFT, 10 runs (65 to 86 atoms): 1 s each on one shared H100.", "rev-vdW-DF2 relaxation of a slab in our DFT code, 36 runs (64 to 86 atoms): 23 to 219 s each on 16 vCPUs (AMD EPYC).", "rev-vdW-DF2 single point on a slab in our DFT code, with a search for lower electronic states, 11 runs (64 to 85 atoms): 11 to 578 s each on 16 vCPUs (AMD EPYC).", "r²SCAN+rVV10 single point on a slab in our DFT code, with a search for lower electronic states, 16 runs (64 to 85 atoms): 68 to 1,165 s each on 16 vCPUs (AMD EPYC, Intel Xeon).", "optB88-vdW single point on a slab in our DFT code, with a search for lower electronic states, 10 runs (64 to 85 atoms): 18 to 491 s each on 16 vCPUs (AMD EPYC).", "RPBE single point on a slab in our DFT code, with a search for lower electronic states, 10 runs (64 to 85 atoms): 16 to 196 s each on 16 vCPUs (AMD EPYC).", "rev-vdW-DF2 force constants of an adsorbate by finite differences in our DFT code, 9 runs (65 to 85 atoms): 46 to 132 s each on 16 vCPUs (AMD EPYC)."]}